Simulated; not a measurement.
{"formula": "K2Mn(SO4)2·2H2O", "space_group": "P-1", "property": "relaxed structure and ground state", "method": {"name": "rev-vdW-DF2", "program": "VASP 6.6.1", "in_general": "The crystal is relaxed with density functional theory in VASP, a plane-wave PAW code, using rev-vdW-DF2, a nonlocal van der Waals functional, with spin. DFT starts from a learned potential's guess (PET-MAD or PET-OMat) where that lies near the starting structure, and from the starting structure too where the guess goes far. A few collinear magnetic orders are tried wherever a moment survives, and the relaxation keeps the starting symmetry unless such an order lowers it. All this is at 0 K, for perfectly ordered crystals, without zero-point energy, spin–orbit coupling or a Hubbard U. VASP gives the energies, forces and stresses, and our own optimiser moves the atoms and the cell, with the stress corrected for the finite cutoff.", "caveats": ["This functional's exchange is a GGA's, which makes a magnetic insulator's gap far too narrow, or closes it. In our test rev-vdW-DF2 gave NiCl₂ 1.0 eV, where HSE06 gave 4.2."]}, "notes": ["This functional's exchange is a GGA's, which makes a magnetic insulator's gap far too narrow, or closes it. In our test rev-vdW-DF2 gave NiCl₂ 1.0 eV, where HSE06 gave 4.2."], "values": {"volume_Å3_per_atom": 11.85, "density_g_per_cm3": 2.66, "formation_energy_eV_per_atom": -1.538, "band_gap_eV": 2.5, "least_direct_gap_eV": 2.5, "magnetic_order": "antiferromagnetic", "net_spin_moment_μB_per_formula_unit": 0.0, "largest_atomic_spin_moment_μB": 4.17}, "structure": {"cell": {"a": 6.52, "b": 7.306, "c": 10.728, "alpha": 72.67, "beta": 74.22, "gamma": 70.04}, "sites": [["K", "2i", 0.2105, 0.2479, 0.0994], ["K", "2i", 0.2636, 0.7349, 0.4297], ["Mn", "2i", 0.2462, 0.0327, 0.7495], ["H", "2i", 0.1619, 0.4308, 0.716], ["H", "2i", 0.2623, 0.6572, 0.862], ["H", "2i", 0.3682, 0.6788, 0.7071], ["H", "2i", 0.3687, 0.3333, 0.7933], ["S", "2i", 0.2565, 0.7737, 0.0749], ["S", "2i", 0.2673, 0.229, 0.4136], ["O", "2i", 0.0705, 0.373, 0.361], ["O", "2i", 0.1121, 0.8732, 0.1861], ["O", "2i", 0.1405, 0.6566, 0.0415], ["O", "2i", 0.1909, 0.1055, 0.5475], ["O", "2i", 0.2326, 0.7299, 0.772], ["O", "2i", 0.2954, 0.3167, 0.7285], ["O", "2i", 0.3083, 0.9349, 0.9555], ["O", "2i", 0.3913, 0.0882, 0.3217], ["O", "2i", 0.4192, 0.3346, 0.4245], ["O", "2i", 0.4687, 0.6418, 0.1173]], "relaxed_in": "rev-vdW-DF2", "starting_structure": "a measured one from the Crystallography Open Database", "before_relaxation": {"space_group": "P-1", "cell": {"a": 6.574, "b": 7.332, "c": 10.7, "alpha": 72.89, "beta": 73.91, "gamma": 69.77}, "sites": [["K", "2i", 0.2094, 0.2512, 0.0997], ["K", "2i", 0.265, 0.734, 0.4267], ["Mn", "2i", 0.2475, 0.0274, 0.7495], ["H", "2i", 0.181, 0.409, 0.7205], ["H", "2i", 0.271, 0.668, 0.841], ["H", "2i", 0.335, 0.685, 0.718], ["H", "2i", 0.337, 0.327, 0.7836], ["S", "2i", 0.254, 0.7761, 0.0755], ["S", "2i", 0.2665, 0.2269, 0.4162], ["O", "2i", 0.0743, 0.3671, 0.363], ["O", "2i", 0.1087, 0.8808, 0.1824], ["O", "2i", 0.1417, 0.6583, 0.0441], ["O", "2i", 0.1894, 0.1053, 0.5476], ["O", "2i", 0.238, 0.7229, 0.7717], ["O", "2i", 0.2877, 0.3141, 0.7306], ["O", "2i", 0.3091, 0.9291, 0.9554], ["O", "2i", 0.3931, 0.089, 0.3244], ["O", "2i", 0.412, 0.3316, 0.4296], ["O", "2i", 0.4595, 0.6484, 0.1208]]}}, "measured": ["Measured at an unlisted temperature: a = 6.574 Å, b = 7.332 Å, c = 10.700 Å, α = 72.89°, β = 73.91° and γ = 69.77° (Zeitschrift für Kristallographie 217, 242, 2002; COD 8103745). The relaxed volume is 0.8% smaller. In the measured cell, the relaxed fractional coordinates put every atom but H within 0.08 Å of its measured place, and every H within 0.28 Å. A measured place of H is often rough, above all where it was found with X-rays, which hardly see H and put it too near the atom that it is bonded to."], "notes_on_the_results": {"notes": ["Relaxed K₂Mn(SO₄)₂·2H₂O: space group P-1, 38 atoms in the primitive cell, 11.85 Å³ per atom, 2.66 g/cm³", "Neighbours: K1 has 9 O at 2.71 to 3.02 Å. K2 has 8 O at 2.75 to 3.16 Å [1 more O at 3.43 Å]. Mn has 6 O at 2.14 to 2.22 Å [MnO₆ octahedron, angles 85 to 96°]. H1 and H2 have 1 O at 0.99 Å, and face 1 O at 1.87 to 1.88 Å (O–H···O 141 to 162°). H3 and H4 have 1 O at 1.00 Å, and face 1 O at 1.69 Å (O–H···O 163 to 170°). S1 and S2 have 4 O at 1.48 to 1.51 Å. O1, O3 and O9 have 1 S at 1.48 to 1.49 Å and 2 K at 2.75 to 3.02 Å. O2, O7 and O8 have 1 S at 1.51 Å, 1 Mn at 2.17 to 2.22 Å (S–O–Mn 131 to 135°) and 2 K at 2.71 to 2.93 Å. O4 has 1 S at 1.51 Å, 1 Mn at 2.17 Å (S–O–Mn 138°) and 2 K at 2.76 and 3.16 Å. O5 and O6 have 2 H at 0.99 to 1.00 Å (107 to 109° apart), 1 Mn at 2.14 to 2.18 Å and 1 K at 2.81 to 2.88 Å. O10 has 1 S at 1.49 Å and 1 K at 2.80 Å. The shortest K–S distance is 3.37 Å, K–Mn 3.90 Å and K–K 3.97 Å.", "DFT ends in this structure both from the starting structure and from a learned potential's guess.", "Formation energy: −1.538 eV per atom, from bcc K (space group Im-3m), antiferromagnetic γ-Mn (space group I4/mmm, not its usual form), H₂ molecules, orthorhombic S₈ (space group Fddd) and O₂ molecules.", "Magnetism: antiferromagnetic, with no net moment. Spins are opposed in all of the Mn–Mn pairs at 5.44 Å and in all at 5.54 Å. The spins form alternating (001) layers, 5.0 Å apart. The moments within atomic spheres, whose radii are about 0.4 of each atom's shortest bond and so grow with it, are Mn ±4.17 μB.", "This is the lowest state found from 11 collinear starts. On the structure relaxed from parallel spins, rougher runs with fewer k-points give the states these energies in meV per Mn, by the share of Mn–Mn pairs that are opposed: this order (all at 5.44 Å, all at 5.54 Å, none at 6.52 Å and none at 7.31 Å), −5.6; all at 5.44 Å, all at 5.54 Å, all at 6.52 Å and none at 7.31 Å, −5.1; none at 5.44 Å, all at 5.54 Å, none at 6.52 Å and none at 7.31 Å, −4.3; all at 5.44 Å, none at 5.54 Å, none at 6.52 Å and none at 7.31 Å, −4.2; parallel, 0. With the full k-points, and relaxed only where that promised a gain, this state lies 5.5 meV per Mn below parallel spins. Relaxing this order promised next to no gain, so its structure is the one to which the parallel start relaxed. The list leaves out further states, from −1.9 up.", "Band gap (rev-vdW-DF2): 2.50 eV, direct, at the zone-boundary point k = (0.5, 0.5, 0). The conduction bands are as low at the zone-boundary point k = (0.5, 0.5, 0.5), to within 0.01 eV. Here k is in the reciprocal axes of the conventional cell."]}, "run_times": {"this_calculation": ["The learned potential PET-OMat, first guess at the structure, which DFT may not use (38 atoms): 15 s on 4 vCPUs (Intel Xeon).", "VASP, rev-vdW-DF2 single point, 21 runs (spin-polarised): from 2.0 min (38 atoms, 12 k-points, light settings) to 14 min (76 atoms, 9 k-points, light settings) on 32 vCPUs, summing to 2.5 h.", "The learned potential PET-OMat, finite-difference Hessian to precondition DFT's relaxation, 2 runs (38 atoms): 19 to 20 s each on 4 vCPUs (AMD EPYC).", "VASP, rev-vdW-DF2 relaxation, 2 runs (38 atoms, 12 k-points, spin-polarised): 25 min (7 steps) and 57 min (20 steps) on 32 vCPUs (AMD EPYC).", "VASP, rev-vdW-DF2 single point with band energies (38 atoms, 48 k-points, bands at 177 k-points, spin-polarised): 38 min on 32 vCPUs (Intel Xeon).", "Together these used 143 vCPU-hours."]}}